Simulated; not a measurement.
{"formula": "Ba3LaAl2O8", "space_group": "P2/c", "property": "magnetic ground state among collinear orders", "method": {"name": "r²SCAN", "program": "dft", "known_error": "On insulators without a U in our tests, it told rightly whether a magnet has a net moment or is an antiferromagnet in 124 of 135, missed measured ordered moments by 0.4 μB on average, and gave an order to 9 of 22 that really have none. Its competing phases and elements may have used any of our builds. Put on one zero, their energies agreed within 0.13 meV per atom in nine of ten, but about one magnetic run in fifty ended in another state."}, "notes": ["The moments are spins alone, and a site's is that within a sphere whose radius is about 0.4 of its atom's shortest bond.", "A label such as O1 counts that element's sites, in the structure's order.", "Where the moments lie on non-metals, the gap in r²SCAN can be far narrower than a hybrid functional's."], "caution": "Some of these results are doubtful; see the notes after them.", "values": {"magnetic_order": "antiferromagnetic", "kind_of_order_is_decided_in_this_method": false, "net_moment_μB_per_formula_unit": 0.0, "site_moments_μB": {"O1": [0.4, -0.4]}, "list_of_orders_from_another_structure_or_filling": [{"order": "spins opposed in 1/3 of the O–O pairs at 3.46 Å, 2/3 at 6.92 Å and none at 7.64 Å", "energy_meV_per_magnetic_atom": -14.4}, {"order": "the ground state's order (spins opposed in 1/3 of the O–O pairs at 3.46 Å, 2/3 at 6.92 Å and all at 7.64 Å)", "energy_meV_per_magnetic_atom": -14.2}, {"order": "spins opposed in 1/3 of the O–O pairs at 3.46 Å, all at 6.92 Å and all at 7.64 Å", "energy_meV_per_magnetic_atom": -13.1}, {"order": "spins opposed in 2/3 of the O–O pairs at 3.46 Å, none at 6.92 Å and none at 7.64 Å", "energy_meV_per_magnetic_atom": -12.5}, {"order": "parallel spins", "energy_meV_per_magnetic_atom": 0}, {"order": "spins opposed in all of the O–O pairs at 3.46 Å, all at 6.92 Å and all at 7.64 Å (0.2 μB on O)", "energy_meV_per_magnetic_atom": 51}]}, "structure": {"cell": {"a": 7.529, "b": 5.969, "c": 10.463, "beta": 94.73}, "sites": [["Ba", "2e", 0, 0.2185, 0.25], ["Ba", "4g", 0.3236, 0.2483, 0.5797], ["La", "2f", 0.5, 0.2524, 0.25], ["Al", "4g", 0.2222, 0.2515, 0.9131], ["O", "4g", 0.0057, 0.2067, 0.6369], ["O", "4g", 0.2583, 0.2564, 0.0817], ["O", "4g", 0.3119, 0.4995, 0.3556], ["O", "4g", 0.3447, 0.0251, 0.8565]], "relaxed_in": "r²SCAN", "starting_structure": "a calculated one from the Alexandria database"}, "ground_state": {"method": "r²SCAN", "program": "dft", "energy_above_hull_meV_per_atom": 87}, "notes_on_the_results": {"notes": ["By their coarse meshes of k-points, the list's energies can be several meV off.", "The runs in the list of orders had another structure, spin state or filling of the orbitals than the ground state, so their energies don't measure the coupling of its spins.", "The crystal's relaxation began in space group P-3m1 with 14 atoms in the primitive cell, and didn't keep that symmetry.", "The magnetic order is undecided, since the lowest states are too close to rank with confidence. One of them has a net moment of 1.0 μB per formula unit, and the values are for another. Spins are parallel out to 3.78 Å, and opposed in all of the O1–O1 pairs at 4.52 Å and in none at 5.78 Å. The spins form (110) layers 1.9 to 2.7 Å apart, two up and two down.", "This is the lowest state found from 11 collinear starts. The list's distances and energies, per magnetic atom, are from rougher runs with fewer k-points, on the structure to which parallel spins first relaxed. With the two compared states relaxed and with the full k-points, this state lies 0.1 meV per magnetic atom below parallel spins. The order that is lowest in the list ends 0.1 meV per magnetic atom above this one. The gap depends on the order: in r²SCAN and on the same k-points, another state, with a net moment of 1.0 μB per formula unit, has a gap that is 0.11 eV narrower. The list leaves out further states, from −12.1 up. In the list, the states at −14.4, −13.1, −12.5, 0 and +51 are metals. The atoms that count as magnetic here are 1/4 of the O.", "Parallel spins gain 274 meV per magnetic atom by a distortion that changes the crystal's symmetry, to which an opposed order led, and the comparison allows for that."]}}